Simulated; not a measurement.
{"material": "amorphous SiO₂/largely crystalline HfO₂ with an oxide layer of 75% Y and 25% Gd", "family": "dipole layers between amorphous silica and largely crystalline hafnia", "design": {"dopant": "Y", "codopant": "Gd", "share": 25}, "added_cations_1e14_per_cm2": {"Gd": 1.81, "Y": 5.44}, "method": "Learned potentials made this structure. NEP89 quenched the two films, and PET-MAD relaxed them, and then, with every mass set to 25 u, melted the middle of the stack at 5000 K, held it at 3200 K for 4.5 ps, cooled it to 1400 K in 9 ps and then to 100 K, and relaxed it. r²SCAN in VASP at 420 eV (PAW, Γ point, dipole correction) then relaxed it for up to 12 steps, towards 0.12 eV/Å. Atoms tagged 0 stayed where the potentials put them, and those tagged 2 moved as one body. A threshold shift is the vacuum step of a blank, which is the same stack with a layer of HfO₂, less this stack's. The learned potential is poor for open 4f shells, so it melted Y in place of Gd, and only the DFT relaxation tells the two apart. There Gd is trivalent, with its 4f electrons held in the core, so their levels are left out of the gap. Our DFT code has no PAW file of Eu, Gd or Yb with 4f in the core, so VASP calculated these cells. The undoped ones are our DFT code's.", "check_against_measurements": "This method missed its check: for six elements, differences between mean shifts were 0.32 V off, where 0.25 was allowed and predicting no change gives 0.44. That supports a large change's direction, and not its size. The other quantities are unchecked. Measured with Gd alone, in other stacks: about −0.35 V from a cap of unknown dose, though +0.11 V without the gate's silicon overlayer (Caraveo-Frescas et al., Applied Physics Letters, 2012). Measured with Y alone, in other stacks: −0.14 V for 0.1 nm of its oxide, and −0.22 V for 0.7 nm (Zheng et al., IEEE Transactions on Electron Devices, 2022).", "limits": "There is no silicon channel, gate metal or fixed charge, and the layer was put at the interface by hand. The potentials have no explicit long-range electrostatics. PET-MAD's energies favour large dipoles more than r²SCAN's do, so it probably exaggerates differences between layers. The slab's free faces can set its gap. The melt's height is fixed by an assumed volume for each oxide, which the added thickness mostly repeats.", "note": "This is one small glass. Its step scatters from glass to glass by 0.6 to 1.2 V, depending on the layer, so only the mean of many is a prediction. A state's shares are of its weight inside VASP's PAW spheres, and another division would give other shares.", "zero_of_the_shifts": "The blank only adds HfO₂ to HfO₂, which should shift nothing, yet its vacuum step lies 0.26 ± 0.05 V from that of the stack with no layer, for an unknown cause. So the zero of these shifts is unsure by about that much, and those from the blank were mostly more negative than the measured ones.", "threshold_shift_of_all_cells_V": {"mean": -0.417, "standard_error": 0.066, "cells": 128, "mean_from_the_stack_with_no_layer": -0.152}, "r2SCAN": {"vacuum_step_hafnia_less_silica_eV": -1.74, "slab_gap_eV": 3.81, "highest_filled_state_shares": {"Si": 0.0, "O": 0.91, "Hf": 0.02, "Y": 0.06, "Gd": 0.01}, "lowest_empty_state_shares": {"Si": 0.0, "O": 0.14, "Hf": 0.86, "Y": 0.0, "Gd": 0.0}, "threshold_shift_V": -0.125, "largest_force_left_eV_per_angstrom": 0.111, "dopants": {"Gd": {"effective_coordination_number": 4.27, "oxygen_bond_angstrom": 2.226, "share_of_its_oxygens_on_Si": 0.8, "share_of_its_oxygens_on_Hf": 0.2}, "Y": {"effective_coordination_number": 5.94, "oxygen_bond_angstrom": 2.323, "share_of_its_oxygens_on_Si": 0.39, "share_of_its_oxygens_on_Hf": 0.73}}, "Si_O_Si_bridges": 41, "oxygens_on_one_Si": 14, "O_O_bonds": 0}, "structure_from_the_learned_potentials": {"cell_angstrom": [10.5, 10.5, 29.0], "elements": "Si O O O O Si O Si O O O O O O O O Si O O O O Si Si O Si Si Si Si O O O O O O O O O Si O O O Si Si O O O Si O Si Si Si Si O O Si O O O O O O O Si Si O O Si Si O Si O O O O O O O Hf O O O O O O Hf Hf Hf Hf Hf Hf Hf O O Hf Hf Hf Hf Hf Hf Hf Hf Hf Hf O O O O O Hf O O O Hf O O Hf O O O O O O O O O O O O O Hf O O Hf O O O O O Hf O O O O O Y Y O O Gd O Y O O Y O Y Gd O O O O O O Y", "tags": "00000110011001011111111110001000100000011011111001110100100101001111111022111212111212111222212111111221221221112122111222122212221122221112211211111111111111111111", "positions_angstrom": [[9.438, 1.567, 7.265], [3.667, 6.087, 7.424], [10.252, 8.343, 5.644], [7.912, 2.169, 7.418], [0.241, 3.894, 8.546], [6.052, 6.04, 12.899], [6.222, 0.107, 14.141], [0.986, 3.529, 7.173], [6.335, 0.138, 7.179], [9.217, 4.185, 10.67], [5.756, 9.427, 10.185], [3.45, 8.221, 8.948], [4.907, 9.695, 5.288], [1.585, 1.889, 10.693], [9.073, 8.654, 8.144], [1.178, 8.539, 15.708], [3.869, 4.158, 12.669], [6.377, 1.055, 11.636], [0.8, 5.753, 10.532], [5.954, 4.452, 16.07], [5.956, 7.355, 11.964], [9.629, 9.434, 11.961], [8.945, 1.825, 14.887], [2.795, 4.868, 11.734], [10.177, 4.974, 9.644], [6.342, 1.71, 7.535], [2.511, 9.424, 8.358], [1.383, 8.343, 5.848], [8.32, 1.598, 13.372], [2.467, 2.821, 7.295], [5.47, 8.047, 7.228], [5.261, 2.635, 6.718], [9.968, 3.046, 14.601], [9.355, 0.16, 6.484], [1.267, 4.969, 6.499], [10.402, 2.577, 6.409], [9.43, 6.233, 8.884], [3.481, 10.419, 5.699], [10.253, 1.352, 8.659], [1.629, 10.157, 9.475], [5.346, 6.741, 9.519], [2.72, 5.62, 6.178], [6.183, 2.902, 15.581], [0.492, 5.007, 13.102], [5.954, 1.568, 9.127], [7.621, 7.645, 10.025], [2.865, 1.368, 11.562], [7.583, 8.795, 5.899], [6.082, 9.27, 6.364], [5.555, 0.55, 10.334], [6.124, 7.854, 10.442], [9.093, 7.711, 9.458], [2.229, 6.995, 5.414], [10.155, 0.278, 11.163], [9.071, 9.065, 6.555], [2.196, 9.582, 5.129], [3.962, 0.741, 10.561], [1.453, 8.596, 7.454], [3.56, 4.339, 5.511], [9.885, 8.288, 10.789], [3.37, 10.364, 7.34], [1.96, 7.189, 12.611], [4.518, 7.212, 8.237], [3.714, 2.834, 6.198], [9.466, 0.577, 15.76], [10.324, 9.188, 13.431], [7.174, 0.434, 12.908], [1.486, 5.795, 12.004], [3.631, 2.563, 12.394], [0.585, 0.811, 9.949], [7.785, 2.543, 15.813], [3.457, 1.497, 5.268], [0.255, 9.819, 21.844], [3.759, 2.045, 22.053], [3.582, 6.395, 18.677], [0.529, 6.47, 18.775], [5.483, 8.614, 20.235], [7.258, 0.573, 23.433], [5.442, 3.353, 20.227], [7.254, 9.818, 21.846], [6.955, 0.614, 17.943], [1.973, 9.049, 19.933], [2.009, 3.724, 20.035], [5.506, 6.98, 23.864], [7.294, 4.667, 19.709], [3.757, 0.571, 23.432], [9.719, 8.964, 15.717], [7.226, 9.987, 19.671], [3.896, 4.74, 19.752], [2.006, 8.41, 22.329], [9.006, 3.163, 22.349], [9.004, 4.537, 23.818], [2.007, 1.723, 23.868], [9.031, 7.276, 18.523], [5.506, 8.41, 22.329], [0.093, 9.989, 19.654], [2.068, 2.483, 18.005], [5.458, 2.037, 18.543], [5.521, 7.302, 18.612], [4.302, 5.595, 15.743], [3.858, 9.948, 19.706], [7.255, 5.829, 23.443], [3.755, 5.83, 23.443], [7.224, 8.513, 18.265], [9.005, 6.978, 23.864], [5.504, 9.784, 23.796], [3.904, 3.62, 18.093], [2.004, 4.537, 23.817], [5.507, 3.161, 22.349], [4.192, 8.934, 18.029], [3.827, 9.824, 15.113], [0.29, 3.68, 17.869], [0.256, 5.829, 23.442], [2.389, 5.92, 16.2], [3.754, 4.569, 21.864], [0.257, 0.573, 23.432], [0.695, 1.106, 18.625], [8.891, 0.62, 19.798], [5.359, 7.155, 16.559], [0.255, 4.571, 21.862], [5.506, 4.538, 23.817], [7.256, 4.571, 21.863], [3.459, 1.126, 18.672], [0.256, 2.048, 22.053], [9.009, 9.782, 23.797], [2.005, 6.979, 23.862], [10.171, 9.036, 17.876], [3.756, 7.293, 22.047], [0.255, 7.292, 22.045], [9.006, 8.408, 22.329], [7.128, 3.234, 18.328], [9.078, 3.366, 20.117], [2.008, 3.162, 22.349], [9.007, 1.722, 23.87], [7.256, 7.292, 22.046], [7.258, 2.047, 22.054], [7.709, 8.59, 15.381], [9.396, 6.98, 16.468], [0.142, 4.692, 19.68], [5.509, 1.722, 23.871], [2.007, 9.784, 23.797], [5.248, 1.827, 16.425], [8.942, 5.854, 19.986], [3.751, 9.818, 21.844], [7.398, 6.449, 15.739], [8.958, 2.011, 18.141], [5.641, 5.847, 20.024], [2.52, 0.402, 12.813], [2.153, 8.932, 13.813], [3.396, 4.375, 14.242], [5.828, 9.615, 16.092], [7.551, 5.604, 13.435], [5.322, 4.74, 12.251], [1.245, 4.293, 15.192], [5.649, 2.748, 14.104], [1.989, 7.657, 17.624], [9.007, 4.035, 12.717], [8.052, 9.691, 12.305], [9.03, 8.598, 20.193], [5.548, 0.643, 20.038], [2.215, 2.472, 16.016], [5.221, 6.478, 14.215], [7.325, 6.036, 18.062], [3.889, 1.394, 14.542]]}, "structure_after_r2SCAN": {"cell_angstrom": [10.5, 10.5, 29.0], "elements": "Si O O O O Si O Si O O O O O O O O Si O O O O Si Si O Si Si Si Si O O O O O O O O O Si O O O Si Si O O O Si O Si Si Si Si O O Si O O O O O O O Si Si O O Si Si O Si O O O O O O O Hf O O O O O O Hf Hf Hf Hf Hf Hf Hf O O Hf Hf Hf Hf Hf Hf Hf Hf Hf Hf O O O O O Hf O O O Hf O O Hf O O O O O O O O O O O O O Hf O O Hf O O O O O Hf O O O O O Y Y O O Gd O Y O O Y O Y Gd O O O O O O Y", "tags": "00000110011001011111111110001000100000011011111001110100100101001111111022111212111212111222212111111221221221112122111222122212221122221112211211111111111111111111", "positions_angstrom": [[9.438, 1.567, 7.265], [3.667, 6.087, 7.424], [10.252, 8.343, 5.644], [7.912, 2.169, 7.418], [0.241, 3.894, 8.546], [5.999, 6.101, 12.759], [6.256, 0.117, 14.01], [0.986, 3.529, 7.173], [6.335, 0.138, 7.179], [9.182, 4.172, 10.61], [5.842, 9.43, 10.017], [3.45, 8.221, 8.948], [4.907, 9.695, 5.288], [1.636, 1.917, 10.602], [9.073, 8.654, 8.144], [1.277, 8.503, 15.523], [3.939, 4.133, 12.523], [6.408, 1.014, 11.532], [0.801, 5.738, 10.478], [6.13, 4.465, 15.83], [5.876, 7.473, 11.911], [9.665, 9.432, 11.888], [9.088, 1.752, 14.69], [2.747, 4.777, 11.691], [10.165, 4.969, 9.617], [6.342, 1.71, 7.535], [2.511, 9.424, 8.358], [1.383, 8.343, 5.848], [8.416, 1.51, 13.212], [2.467, 2.821, 7.295], [5.47, 8.047, 7.228], [5.261, 2.635, 6.718], [10.126, 2.941, 14.379], [9.355, 0.16, 6.484], [1.267, 4.969, 6.499], [10.402, 2.577, 6.409], [9.43, 6.233, 8.884], [3.481, 10.419, 5.699], [10.253, 1.352, 8.659], [1.624, 10.149, 9.467], [5.389, 6.736, 9.483], [2.72, 5.62, 6.178], [6.363, 2.931, 15.328], [0.463, 5.06, 13.039], [5.942, 1.617, 9.104], [7.672, 7.59, 10.088], [2.928, 1.374, 11.434], [7.583, 8.795, 5.899], [6.082, 9.27, 6.364], [5.575, 0.526, 10.241], [6.157, 7.875, 10.377], [9.114, 7.706, 9.446], [2.229, 6.995, 5.414], [10.192, 0.303, 11.153], [9.071, 9.065, 6.555], [2.196, 9.582, 5.129], [3.975, 0.633, 10.454], [1.453, 8.596, 7.454], [3.56, 4.339, 5.511], [9.95, 8.298, 10.732], [3.37, 10.364, 7.34], [2.037, 7.173, 12.471], [4.518, 7.212, 8.237], [3.714, 2.834, 6.198], [9.569, 0.524, 15.61], [10.363, 9.17, 13.35], [7.222, 0.403, 12.784], [1.492, 5.781, 11.937], [3.804, 2.543, 12.178], [0.607, 0.826, 9.926], [7.951, 2.531, 15.606], [3.457, 1.497, 5.268], [0.342, 9.798, 21.528], [3.846, 2.025, 21.736], [3.69, 6.375, 18.412], [0.613, 6.429, 18.509], [5.57, 8.601, 19.954], [7.345, 0.552, 23.117], [5.508, 3.325, 19.921], [7.341, 9.798, 21.53], [7.007, 0.571, 17.655], [2.071, 9.029, 19.644], [2.107, 3.69, 19.738], [5.593, 6.959, 23.548], [7.392, 4.643, 19.416], [3.844, 0.551, 23.115], [9.812, 8.914, 15.466], [7.314, 9.962, 19.377], [3.987, 4.711, 19.454], [2.093, 8.39, 22.012], [9.094, 3.143, 22.032], [9.092, 4.517, 23.501], [2.095, 1.702, 23.552], [9.127, 7.239, 18.256], [5.594, 8.389, 22.012], [0.181, 9.961, 19.362], [2.164, 2.441, 17.741], [5.562, 2.018, 18.257], [5.622, 7.271, 18.375], [4.36, 5.493, 15.65], [3.954, 9.948, 19.416], [7.343, 5.809, 23.127], [3.843, 5.809, 23.126], [7.309, 8.483, 17.993], [9.093, 6.958, 23.547], [5.592, 9.763, 23.479], [3.994, 3.662, 17.749], [2.091, 4.517, 23.501], [5.594, 3.141, 22.033], [4.308, 8.924, 17.777], [3.916, 9.854, 14.973], [0.408, 3.658, 17.56], [0.343, 5.808, 23.125], [2.449, 5.877, 15.997], [3.841, 4.549, 21.547], [0.344, 0.552, 23.115], [0.802, 1.076, 18.369], [8.977, 0.575, 19.476], [5.432, 7.097, 16.358], [0.342, 4.55, 21.546], [5.593, 4.517, 23.501], [7.344, 4.551, 21.546], [3.577, 1.132, 18.397], [0.344, 2.027, 21.737], [9.096, 9.762, 23.48], [2.092, 6.958, 23.546], [10.263, 8.987, 17.63], [3.844, 7.273, 21.73], [0.342, 7.272, 21.729], [9.094, 8.388, 22.012], [7.229, 3.192, 18.068], [9.182, 3.338, 19.817], [2.095, 3.141, 22.032], [9.094, 1.701, 23.554], [7.343, 7.272, 21.729], [7.345, 2.027, 21.738], [7.805, 8.602, 15.17], [9.47, 6.942, 16.214], [0.235, 4.654, 19.381], [5.596, 1.702, 23.554], [2.094, 9.764, 23.48], [5.38, 1.899, 16.165], [9.043, 5.808, 19.701], [3.839, 9.797, 21.527], [7.444, 6.465, 15.5], [9.069, 1.979, 17.841], [5.729, 5.8, 19.75], [2.578, 0.458, 12.712], [2.306, 8.928, 13.667], [3.543, 4.244, 14.132], [5.91, 9.575, 15.922], [7.522, 5.714, 13.264], [5.327, 4.811, 12.033], [1.312, 4.234, 15.033], [5.909, 2.781, 13.823], [2.081, 7.642, 17.392], [8.938, 4.054, 12.649], [8.079, 9.641, 12.198], [9.114, 8.567, 19.907], [5.646, 0.622, 19.748], [2.318, 2.393, 15.792], [5.135, 6.427, 14.076], [7.416, 6.016, 17.828], [4.054, 1.399, 14.336]]}, "run_times": ["melt and quench of 2 cells with the learned potential PET-MAD, 64 runs (164 atoms): 2,762 to 4,802 s each on 4 vCPUs (AMD EPYC, Intel Xeon).", "r²SCAN relaxation in VASP, 128 runs (164 atoms): 996 to 7,577 s each on 16 vCPUs (AMD EPYC, Intel Xeon).", "HSE06 single point in VASP, 4 runs (164 atoms): 1,537 to 2,194 s each on 16 vCPUs (AMD EPYC, Intel Xeon)."]}